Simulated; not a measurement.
{"formula": "YTe3", "space_group": "Cmcm", "property": "the elastic constants, and the bulk, shear and Young's moduli, in a hybrid", "method": {"name": "small strains in a hybrid, starting from the crystal as relaxed in PBE0", "program": "dft", "run_in": "PBE0", "in_general": "The crystal is strained slightly along each independent direction, in the hybrid that relaxed it and its own magnetic order. Each cell's atoms are relaxed on a coarse k-mesh, and r²SCAN's change of stress on a fine one corrects for that, except in a magnetic or correlated insulator, or where a strain nearly closes r²SCAN's gap. The moduli are Hill's means at 0 K. The DFT code relaxes the crystal and each strained cell's atoms, and gives the stresses. Our own scripts combine them and fit the constants.", "caveats": ["Those differ slightly, which adds to the error of any difference between the runs, and can by itself fail a check."]}, "caution": "Some of these results are doubtful; see the notes after them.", "structure": {"cell": {"a": 4.295, "b": 26.263, "c": 4.319}, "sites": [["Y", "4c", 0, 0.1718, 0.25], ["Te", "4c", 0, 0.293, 0.25], ["Te", "4c", 0, 0.5761, 0.25], ["Te", "4c", 0, 0.9236, 0.25]], "relaxed_in": "PBE0", "starting_structure": "a calculated one from the Materials Project"}, "values": {"bulk_modulus_in_GPa": 33, "shear_modulus_in_GPa": null, "Young's_modulus_in_GPa": null}, "notes_on_the_results": {"notes": ["There are no reliable elastic constants in PBE0. The stiffness against some strain depends too strongly on the k-mesh. With 100 k-points on the coarse mesh in place of 72, the bulk and shear moduli are 32.5 and 19.8 GPa, and single strains' stiffnesses move by up to 85%.", "A linear fit to the stresses all the same gives, in GPa, C₁₁ = 106, C₁₂ = 4.3, C₁₃ = 69.3, C₂₂ = 26.0, C₂₃ = 4.1, C₃₃ = 107, C₄₄ = 8.8, C₅₅ = 30.3, C₆₆ = 9.1 (atoms relaxed under strains of about 2%, x along a and y in the plane of a and b). Hill's mean of those gives a bulk modulus of 32.7 GPa and a shear modulus of 17.0 GPa. These numbers may be far off, and don't count as results.", "Of them, the bulk modulus does hold on both meshes."], "on_the_method": {"caveats": ["There are no reliable elastic constants in PBE0. The stiffness against some strain depends too strongly on the k-mesh. With 100 k-points on the coarse mesh in place of 72, the bulk and shear moduli are 32.5 and 19.8 GPa, and single strains' stiffnesses move by up to 85%."]}}, "run_times": {"this_calculation": ["r²SCAN relaxation in a fixed cell for the elastic constants, 7 runs (8 atoms, 16×16×16 k-mesh): from 4.7 min (4 steps) to 11 min (5 steps) on 16 vCPUs, summing to 53 min.", "PBE0 relaxation in a fixed cell for the elastic constants, 6 runs (8 atoms, 72 k-points): from 4.3 min (3 steps) to 12 min (5 steps) on 16 vCPUs, summing to 47 min.", "r²SCAN single point for the elastic constants, 12 runs (8 atoms): from 9 s to 16 s (both of those: 72 k-points) on 4 vCPUs (Intel Xeon), summing to 2.3 min.", "r²SCAN single point for the elastic constants, 6 runs (8 atoms, 16×16×16 k-mesh): 61 s to 1.8 min each on 16 vCPUs, summing to 8.3 min.", "PBE0 single point for the elastic constants, 6 runs (8 atoms, 100 k-points): 2.2 to 3.5 min each on 16 vCPUs, summing to 17 min.", "Together these used 34 vCPU-hours."]}}